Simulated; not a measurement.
{"formula": "Sr2MnReO6", "space_group": "P2_1/c", "property": "relaxed structure and formation energy", "method": {"name": "r²SCAN", "program": "dft", "known_error": "On oxides and halides in our tests, it missed measured formation enthalpies by 0.07 eV per atom and volumes by 1% on average. Its competing phases and elements may have used any of our builds. Put on one zero, their energies agreed within 0.13 meV per atom in nine of ten, but about one magnetic run in fifty ended in another state."}, "notes": ["A learned potential took the relaxation's first steps, and DFT finished it. No distortion of lower symmetry was looked for, except any that an order of spins or orbitals brings, so the crystal may be unstable against one.", "The values with spin–orbit coupling rest on a further run, with no atom moved and the spins started along c. All the others leave it out.", "The hull is built from a list of measured and predicted phases of these elements, in the same method. Most of those were relaxed by a learned potential and then loosely by DFT, which in a few left the potential's cell as it was.", "In our tests the cohesive energies of 22 transition metals missed by 0.4 eV per atom on average, and a compound carries its elements' errors in proportion.", "The states at the Fermi level are averaged over about 0.1 eV.", "A label such as O1 counts that element's sites, in the structure's order.", "Without a U, r²SCAN can turn an insulating oxide or halide with moments into a metal.", "The magnetic orders were compared without spin–orbit coupling, which is strong on Re, and can change which is lowest.", "r²SCAN can give a metal moments that are too large, or that the real one lacks, and can choose the wrong order."], "values": {"formation_energy_eV_per_atom": -2.503, "energy_above_hull_meV_per_atom": 0, "cohesive_energy_eV_per_atom": 5.64, "band_gap_eV": 0.0, "states_at_fermi_level_per_eV_per_atom": 0.2, "unenhanced_sommerfeld_coefficient_mJ_per_K2_per_mol_of_atoms": 0.48, "density_g_per_cm3": 6.78, "volume_Å3_per_atom": 12.56, "magnetic_order": "ferrimagnetic", "kind_of_order_is_decided_in_this_method": true, "net_moment_μB_per_formula_unit": 3.65, "formation_energy_with_spin_orbit_eV_per_atom": -2.499, "band_gap_with_spin_orbit_eV": 0.0, "states_at_fermi_level_with_spin_orbit_per_eV_per_atom": 0.22, "dimensions_of_bonding": 3, "is_polar": false, "nearest_neighbours_Å": {"Re–O": 1.88, "Mn–O": 2.07, "Sr–O": 2.54}, "neighbours": {"Sr": "12 O at 2.54 to 3.21 Å [distorted SrO₁₂ cuboctahedron]", "Mn": "6 O (2 at 2.07, 2 at 2.08 and 2 at 2.14 Å) [MnO₆ octahedron]", "Re": "6 O (2 at 1.88, 2 at 1.94 and 2 at 1.95 Å) [ReO₆ octahedron]", "O1": "1 Re at 1.94 Å, 1 Mn at 2.07 Å (Re–O–Mn 164°) and 4 Sr at 2.54 to 3.10 Å", "O2": "1 Re at 1.88 Å, 1 Mn at 2.14 Å (Re–O–Mn 163°) and 4 Sr (3 at 2.57 to 2.78 and 1 at 3.17 Å)", "O3": "1 Re at 1.95 Å, 1 Mn at 2.08 Å (Re–O–Mn 162°) and 3 Sr (1 at 2.55, 1 at 2.75 and 1 at 2.78 Å)"}, "shortest_distances_of_other_pairs_Å": {"Sr–Re": 3.34, "Sr–Mn": 3.35, "Sr–Sr": 3.96, "Mn–Re": 3.97}, "lowest_mixture_of_other_formulas": [{"formula": "SrReO3", "space_group": "C2/m", "share_of_atoms": 0.5, "formation_energy_eV_per_atom": -2.375, "structure_is_by_analogy": true}, {"formula": "SrMnO3", "space_group": "C222_1", "share_of_atoms": 0.5, "formation_energy_eV_per_atom": -2.631, "structure_is_from": "the Materials Project"}], "energy_above_that_mixture_meV_per_atom": 0}, "measured": ["Measured: saturation moment per atom 0.28 μB (double perovskite, 4.2 K, at 5 T)."], "structure": {"cell": {"a": 5.625, "b": 5.622, "c": 9.708, "beta": 125.12}, "sites": [["Sr", "4e", 0.2521, 0.0212, 0.751], ["Mn", "2a", 0, 0, 0], ["Re", "2d", 0.5, 0, 0.5], ["O", "4e", 0.2076, 0.0072, 0.258], ["O", "4e", 0.2622, 0.705, 0.0249], ["O", "4e", 0.3149, 0.2275, 0.0271]], "relaxed_in": "r²SCAN", "before_relaxation": {"source": "a calculated one from the Open Quantum Materials Database", "space_group": "P2_1/c", "cell": {"a": 5.669, "b": 5.654, "c": 9.79, "beta": 125.31}, "sites": [["Sr", "4e", 0.2535, 0.0249, 0.7496], ["Mn", "2a", 0, 0, 0], ["Re", "2d", 0.5, 0, 0.5], ["O", "4e", 0.1993, 0.0091, 0.2623], ["O", "4e", 0.2654, 0.7087, 0.0322], ["O", "4e", 0.3269, 0.2313, 0.0332]]}}, "notes_on_the_results": {"notes": ["Through its 12 O, Sr shares faces with 6 Sr, 4 Mn and 4 Re, and corners with 12 Sr. Through its 6 O, Mn shares faces with 8 Sr, and corners with 6 Re. Through its 6 O, Re shares faces with 8 Sr, and corners with 6 Mn.", "The formation energy is relative to fcc Sr (ferromagnetic in r²SCAN, unlike the real metal; the moments lower that metal by about 8 meV per Sr atom), antiferromagnetic δ-Mn (lower in r²SCAN than its usual form), hcp Re and O₂ molecules.", "Another structure of this formula, one from the Materials Project in space group Fm-3m, lies 12 meV per atom above the crystal.", "The relaxed crystal is itself among the listed phases, one from our own calculations.", "It has no gap, as the valence and conduction bands overlap, by at least 0.67 eV.", "With spin–orbit coupling it has no gap, as the valence and conduction bands, of both spins together, overlap by at least 0.65 eV. Without it there is none, as they overlap by at least 0.67 eV. The two overlaps come from different k-points, so a change in them needn't all be the coupling's."]}, "run_times": {"relaxation_and_ground_state": ["r²SCAN single point (20 atoms, 36 k-points, spin-polarised): 25 s on 4 vCPUs (AMD EPYC).", "r²SCAN single point, 27 runs (spin-polarised): from 9 s (20 atoms, 108 k-points, light settings) to 3.2 min (40 atoms, 240 k-points) on 16 vCPUs (AMD EPYC), summing to 19 min.", "r²SCAN relaxation (20 atoms, 150 k-points, spin-polarised, 23 steps): 9.6 min on 16 vCPUs (AMD EPYC).", "r²SCAN relaxation, 4 runs (40 atoms, spin-polarised): from 53 s (36 k-points, 8 steps) to 2.1 min (80 k-points, 8 steps) on 16 vCPUs (AMD EPYC), summing to 5.8 min.", "r²SCAN single point with band energies, 4 runs (20 atoms, 480 k-points, spin-polarised): from 40 s (bands at 15 k-points) to 70 s (bands at 266 k-points) on 16 vCPUs (AMD EPYC), summing to 3.5 min.", "r²SCAN single point with density of states (20 atoms, 80 k-points, 640-point k-mesh for the density of states, spin-polarised): 23 s on 16 vCPUs (AMD EPYC).", "r²SCAN+SOC single point with density of states (20 atoms, 80 k-points, 640-point k-mesh for the density of states): 2.1 min on 16 vCPUs (AMD EPYC).", "r²SCAN+SOC single point with band energies (20 atoms, 80 k-points, bands at 18 k-points): 41 s on 16 vCPUs (AMD EPYC).", "Together these used 11 vCPU-hours."]}}